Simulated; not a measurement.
{"formula": "Na2NdBiS4", "space_group": "P2/m", "property": "band gap", "method": {"name": "HSE06, without phonons or spin–orbit coupling, but for the values that name the coupling", "program": "Our DFT code (and our DFT code for the ground state's spin–orbit coupling)", "known_error": "In our tests on 56 compounds of Tl, Pb or Bi, HSE06 without spin–orbit coupling missed the measured gap by 0.5 eV on average, and was usually too wide."}, "notes": ["Real 4f levels can lie within the gap, and absorb light below it.", "In our tests on 16 gaps under 4 eV, HSE06 with the coupling was 0.2 eV narrower than measured on average, and it can be 1 eV narrower in an ionic crystal.", "Coordinates of k are in the reciprocal axes of the conventional cell.", "The remaining notes are on the crystal's structure and ground state.", "Nd is calculated as trivalent, with its 4f electrons held in the core, so their moment and levels are left out. Its PAW file is pslibrary's, regenerated with an added f projector that was set by agreement with VASP."], "structure": {"cell": {"a": 7.087, "b": 4.086, "c": 7.086, "beta": 109.43}, "sites": [["Na", "1a", 0, 0, 0], ["Na", "1e", 0.5, 0.5, 0], ["Nd", "1f", 0, 0.5, 0.5], ["Bi", "1g", 0.5, 0, 0.5], ["S", "2m", 0.2468, 0, 0.7361], ["S", "2n", 0.255, 0.5, 0.2623]], "relaxed_in": "r²SCAN", "starting_structure": "a calculated one from the Alexandria database"}, "values": {"band_gap_eV": 2.61, "gap_type": "indirect", "valence_top_at": "zone-boundary point k = (0, 0.5, 0)", "conduction_bottom_at": "zone-boundary point k = (0.5, 0, 0)", "least_direct_gap_eV": 2.85, "least_direct_gap_at": "zone-boundary point k = (0.5, 0, 0)", "band_gap_with_spin_orbit_eV": 2.12, "least_direct_gap_with_spin_orbit_eV": 2.36}, "ground_state": {"method": "r²SCAN", "program": "Our DFT code, and our DFT code for spin–orbit coupling", "energy_above_hull_meV_per_atom": 0, "band_gap_eV": 2.3, "band_gap_with_spin_orbit_eV": 1.81, "magnetic_order_without_4f_moments": "none"}, "notes_on_the_results": {"notes": ["The gap with spin–orbit coupling is HSE06's, less the 0.49 eV that the coupling takes from the gap in r²SCAN on this structure. That is only an estimate. The least direct gap with it is estimated in the same way. HSE06 itself wasn't run with the coupling, which the build that ran it can't add with 4f electrons in the core.", "The remaining notes are on the crystal's structure and ground state.", "The earlier builds can't add it with PAW files that hold 4f electrons in the core. The two runs' gaps are 1.82 eV with the coupling and 2.31 eV without it, and the gap that is given adds that change to the ground state's own."]}, "run_times": {"this_property": ["Our DFT code, HSE06 single point with band energies (8 atoms, 54 k-points, bands at 7 k-points): 2.0 min on 16 vCPUs (Intel Xeon)."]}}